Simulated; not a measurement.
{"formula": "Sc3CuGa2", "space_group": "P4/mmm", "property": "electric field gradients and quadrupole couplings", "method": {"name": "r²SCAN", "program": "dft", "known_error": "In our tests on 74 crystals, 83 quadrupole couplings of various elements lay typically 10% from the measured ones, and within 25% four times in five, though small ones can be far off."}, "notes": ["The gradients are for atoms at rest. Vzz is the tensor's principal value of largest size. A coupling is the size of eQVzz/h, for the isotope's tabulated quadrupole moment Q (Stone, IAEA, INDC(NDS)-0833, 2021). A site's number counts its element's sites in the structure's order."], "caution": "Some of these results are doubtful; see the notes after them.", "values": {"sites": {"Sc1": {"Vzz_1e21_V_per_m2": -0.02}, "Sc2": {"Vzz_1e21_V_per_m2": 0.1, "asymmetry": 0.0, "isotope": "45Sc", "quadrupole_coupling_size_MHz": 0.552, "highest_NQR_line_MHz": 0.118}, "Cu": {"Vzz_1e21_V_per_m2": 1.19, "asymmetry": 0.0, "Vzz_axis": "along c", "isotope": "63Cu", "quadrupole_coupling_size_MHz": 6.31, "highest_NQR_line_MHz": 3.16}, "Ga": {"Vzz_1e21_V_per_m2": -4.3, "asymmetry": 0.0, "isotope": "69Ga", "quadrupole_coupling_size_MHz": 17.8, "highest_NQR_line_MHz": 8.88}}}, "structure": {"cell": {"a": 3.245, "c": 10.317}, "sites": [["Sc", "1a", 0, 0, 0], ["Sc", "2g", 0, 0, 0.3451], ["Cu", "1d", 0.5, 0.5, 0.5], ["Ga", "2h", 0.5, 0.5, 0.1748]], "relaxed_in": "r²SCAN", "starting_structure": "a calculated one from the Alexandria database"}, "ground_state": {"method": "r²SCAN", "program": "dft", "energy_above_hull_meV_per_atom": 46, "magnetic_order": "none"}, "notes_on_the_results": {"notes": ["By Löwdin's projections, Cu's d orbitals hold 9.68 electrons, and dxy + dx²−y² − (dxz + dyz)/2 − dz² is −0.02, with z along the axis of Vzz. These counts move charge from anions to cations, so they compare only between sites with like neighbours, and to about 0.03 electron. A positive imbalance makes Vzz more positive, but uneven p orbitals, which aren't counted, often outweigh it.", "At Sc1, Sc2 and Ga, a coarser mesh of k-points may change the gradient by up to a quarter, or by 0.04 × 10²¹ V/m² where it is small.", "At Sc1 the asymmetry comes out as 0.00, and 45Sc's coupling and highest NQR line as 0.096 and 0.02 MHz. Only Vzz is given as a value, and it shows only that the gradient is near zero, since in a metal so small a one may be mostly the k-mesh's noise.", "The remaining notes are on the crystal's structure and ground state.", "Another structure of this formula, one from Alexandria in space group P-3m1, lies 14 meV per atom below the crystal."]}, "run_times": {"this_property": ["r²SCAN single point with electric field gradients (6 atoms, 3,610 k-points): 10 s on 16 vCPUs (AMD EPYC).", "r²SCAN single point with electric field gradients (6 atoms, 1,800 k-points): 15 s on 4 vCPUs (AMD EPYC).", "r²SCAN single point (6 atoms, 768 k-points): 14 s on 4 vCPUs (AMD EPYC).", "Together these used 4.6 vCPU-minutes."]}}